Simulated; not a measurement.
{"material": "HfO2 with Er on 6.25% of the cation sites and compensating vacancies on 1.56% of the O sites, as a (111) film at +2% biaxial strain", "wanted": "its permittivity, stiffness and piezoelectric constants", "series": ["HfO2 with 2 X on cation sites and 1 anion vacancy, in a cell of 32 formula units, as a (111) film at +2% strain: the element X changes", "Fluorite oxides with 2 Er on cation sites and 1 anion vacancy, in a cell of 32 formula units, as a (111) film at +2% strain: the host changes", "HfO2 with 2 Er on cation sites and 1 anion vacancy, in a cell of 32 formula units, as a (111) film: the strain changes"], "method": "Plane-wave PAW DFT in our DFT code, at 0 K, in a neutral periodic cell of 32 formula units, Hf30Er2O63, with a smooth cutoff centred at 570 eV (510 in HSE06). Structures were searched with the learned potential PET-MAD, and relaxed on the forces of r²SCAN+rVV10. The cations are in one fixed quasi-random arrangement. Vacancies and guest anions are on the lowest sites that a search of each stress-free phase found. The search for the tetragonal phase leans against forms in which Hf and Zr lose their eighth bond, so such a form can lie lower. The film is a bulk cell with no surfaces, whose plane is held at this strain from the same composition's stress-free polar phase (positive is tensile). It can stretch and shear out of that plane. The other phases are clamped to that plane, each in the lowest of the orientations that fit it best. One that wasn't found may last in an orientation that fits less well. The 4f shell of Er is held in the core. Values in r²SCAN, PBEsol and LDA are each relaxed again in that functional, on its own lattice. Gaps are between the last filled and the first empty level on four k-points that include Γ, after a search for lower electronic states, and HSE06's are on the r²SCAN+rVV10 structures. Optical permittivities and Born charges are by perturbation theory, on k-points that our DFT code refines. The ions' harmonic response, the stiffness and the Berry phases are by finite differences on the k-point (¼, ¼, ¼).", "definitions": "Permittivities are relative and at fixed strain, stiffnesses are at fixed field, and piezoelectric constants are the proper ones. All are those of one domain, with no part from moving walls, hopping defects or a change of phase. Axes 1, 2 and 3 are x, y and z, which lie along or near each cell's a, b and c. In the polar phase a is the long axis, and c points along the polarisation as counted from the fluorite structure. The tetragonal phase has a cell like the fluorite's, and its fourfold axis is that of its largest shift, which is usually a. d33f is along the normal of the film, with the plane across it clamped. A mean is a third of the trace. Stiffnesses are the slopes of the stress in the strained state, and C13 is that of σ3. The effective polar frequency is that at which one vibration with all the Born charges' strength would give the ions' part of the permittivity. The shifts are means along axis 3, for a field or a strain along it, and linearity is tested only there. Coordinations are Hoppe's effective ones.", "known_errors": ["Mean errors of r²SCAN+rVV10 against measurements at room temperature, with marks that were set beforehand: monoclinic and polar fluorites' static permittivity, 17% on 4 values (mark 25%); bulk yttria-stabilised zirconia's static permittivity, 21% on 4 values (mark 20%) and 44% on 1 change with doping, which misses; doped tetragonal and cubic films' static permittivity, 41% on 6 values (mark 25%), which misses; yttria-stabilised zirconia's optical permittivity, 9% on 1 value (mark 10%).", "For HfO2 and its alloys alone, the sizes were off by these amounts: static permittivity −31 to +145% (8 values).", "For ZrO2 and its alloys alone, the sizes were off by these amounts: static permittivity −11 to +27% (6 values); optical permittivity +9% (1 value).", "Laboratories differ by up to about half on these permittivities. Stiffnesses, piezoelectric constants, strained films and uncompensated vacancies weren't checked against measurements.", "Against denser k-meshes, in one or two doped cells, the semilocal permittivities, stiffnesses and e33 moved by 0.2% at most, and the shears' e by under 2%, but the one k-point splits tetragonal HfO2's two equal principal values by up to 6%.", "In 16 polar cells VASP, along our DFT code's patterns of shifts, differed on average by 2.9% in the ions' part of ε33, 3.7% in e33 and 0.6% in C33.", "In 3 doped hafnias, the standard deviation between two or three quasi-random arrangements was 0 to 2% in the monoclinic phase's mean static permittivity, 1 to 5% in the polar one's, 18 to 39% in the tetragonal one's and 7 to 43% in e33.", "In 5 doped zirconias, the standard deviation between two or three quasi-random arrangements was 0 to 1% in the monoclinic phase's mean static permittivity, 1 to 10% in the polar one's, 2 to 7% in the tetragonal one's and 3 to 32% in e33."], "doubts": ["Some of these results are doubtful; see the notes after them."], "phases": {"polar orthorhombic (Pca2₁)": {"mean_static_permittivity": {"r²SCAN+rVV10": 23.9, "r²SCAN": 25.1, "PBEsol": 25.6, "LDA": 23.9}, "static_permittivity_normal_to_the_film": {"r²SCAN+rVV10": 22.2, "r²SCAN": 23.1, "PBEsol": 23.7, "LDA": 22.6}, "static_permittivity_11_22_33": {"r²SCAN+rVV10": [20.0, 25.2, 26.6], "r²SCAN": [20.4, 26.6, 28.3], "PBEsol": [21.3, 27.3, 28.0], "LDA": [20.3, 25.5, 25.8]}, "mean_optical_permittivity": {"r²SCAN+rVV10": 4.66, "r²SCAN": 4.63, "PBEsol": 5.06, "LDA": 5.08}, "e33_C_per_m2": {"r²SCAN+rVV10": -1.35, "r²SCAN": -1.47, "PBEsol": -1.28, "LDA": -1.2}, "e31_C_per_m2": {"r²SCAN+rVV10": -2.31, "r²SCAN": -3.04, "PBEsol": -2.28, "LDA": -1.55}, "e32_C_per_m2": {"r²SCAN+rVV10": -1.67, "r²SCAN": -1.88, "PBEsol": -1.64, "LDA": -1.43}, "e15_C_per_m2": {"r²SCAN+rVV10": -0.36, "r²SCAN": -0.51, "PBEsol": -0.37, "LDA": -0.19}, "e24_C_per_m2": {"r²SCAN+rVV10": 0.62, "r²SCAN": 0.59, "PBEsol": 0.67, "LDA": 0.75}, "d33f_pm_per_V": {"r²SCAN+rVV10": -0.06, "r²SCAN": -0.24, "PBEsol": 0.29, "LDA": 0.76}, "C11_C22_C33_GPa": {"r²SCAN+rVV10": [309, 379, 379], "r²SCAN": [260, 371, 373], "PBEsol": [294, 362, 363], "LDA": [348, 386, 383]}, "C23_C13_C12_GPa": {"r²SCAN+rVV10": [114, 82, 111], "r²SCAN": [108, 63, 91], "PBEsol": [111, 82, 108], "LDA": [123, 105, 133]}, "C44_C55_C66_GPa": {"r²SCAN+rVV10": [84, 62, 106], "r²SCAN": [81, 49, 100], "PBEsol": [77, 56, 99], "LDA": [82, 68, 109]}, "gap_eV": {"r²SCAN+rVV10": 3.9, "r²SCAN": 3.99, "PBEsol": 3.5, "LDA": 3.46, "HSE06": 5.03}, "lattice_constants_A": {"r²SCAN+rVV10": [5.286, 5.076, 5.105], "r²SCAN": [5.304, 5.089, 5.12], "PBEsol": [5.281, 5.075, 5.103], "LDA": [5.231, 5.033, 5.059]}, "what_explains_them_in_r²SCAN+rVV10": {"angles_deg": [91.4, 91.4, 91.3], "volume_per_cation_site_A3": 34.22, "density_g_per_cm3": 10.157, "by_element": {"Er": {"coordination": 6.3, "bond_A": 2.261, "bader_charge_e": 2.21, "mean_born_charge_e": 3.9, "shift_against_O_pm_per_MV_per_cm": 1.2, "shift_against_O_pm_per_percent_of_strain": -1.59}, "Hf": {"coordination": 6.6, "bond_A": 2.138, "bader_charge_e": 2.73, "mean_born_charge_e": 5.17, "shift_against_O_pm_per_MV_per_cm": 0.92, "shift_against_O_pm_per_percent_of_strain": -0.97}, "O": {"coordination": 3.4, "bond_A": 2.143, "bader_charge_e": -1.37, "mean_born_charge_e": -2.59}}, "mean_stress_in_the_plane_GPa": 6.7, "anions'_mean_polar_shift_A": 0.25, "vacancies'_and_guest_anions'_sites": [{"what": "anion vacancy", "bonded_sites": ["Er", "Hf", "Hf"], "nearest_dopant_A": 2.1}], "effective_polar_frequency_per_cm": 278, "ions'_part_of_the_permittivity_33": {"linear": 21.9, "between fields of ±1 MV/cm": 21.9}, "with_the_ions_clamped": {"e33_C_per_m2": 0.56, "C33_GPa": 427}, "ions'_part_of_e33_C_per_m2": {"linear": -1.9, "between strains of ±0.5%": -1.91}}}, "tetragonal (P4₂/nmc)": {"orientation": "It has its fourfold axis at about 55° to the film's normal.", "mean_static_permittivity": {"r²SCAN+rVV10": 27.4, "r²SCAN": 28.6, "PBEsol": 28.3, "LDA": 26.7}, "static_permittivity_normal_to_the_film": {"r²SCAN+rVV10": 24.0, "r²SCAN": 25.2, "PBEsol": 25.1, "LDA": 23.4}, "static_permittivity's_principal_values": {"r²SCAN+rVV10": [19.2, 28.2, 35.0], "r²SCAN": [19.4, 29.8, 36.5], "PBEsol": [20.5, 29.4, 34.9], "LDA": [19.9, 27.3, 32.8]}, "mean_optical_permittivity": {"r²SCAN+rVV10": 4.66, "r²SCAN": 4.62, "PBEsol": 5.05, "LDA": 5.08}, "gap_eV": {"r²SCAN+rVV10": 4.8, "r²SCAN": 4.82, "PBEsol": 4.27, "LDA": 4.26, "HSE06": 5.94}, "lattice_constants_A": {"r²SCAN+rVV10": [5.201, 5.103, 5.09], "r²SCAN": [5.221, 5.113, 5.105], "PBEsol": [5.194, 5.102, 5.089], "LDA": [5.141, 5.062, 5.045]}, "share_of_Hf_and_Zr_with_eight_bonds_of_those_that_vacancies_allow": {"r²SCAN+rVV10": 0.27, "r²SCAN": 0.23, "PBEsol": 0.23, "LDA": 0.3}, "what_explains_them_in_r²SCAN+rVV10": {"angles_deg": [91.3, 92.6, 92.0], "volume_per_cation_site_A3": 33.71, "density_g_per_cm3": 10.311, "by_element": {"Er": {"coordination": 7.5, "bond_A": 2.317, "bader_charge_e": 2.23, "mean_born_charge_e": 3.92, "shift_against_O_pm_per_MV_per_cm": 1.24}, "Hf": {"coordination": 6.5, "bond_A": 2.132, "bader_charge_e": 2.73, "mean_born_charge_e": 5.17, "shift_against_O_pm_per_MV_per_cm": 1.09}, "O": {"coordination": 3.4, "bond_A": 2.142, "bader_charge_e": -1.37, "mean_born_charge_e": -2.59}}, "mean_stress_in_the_plane_GPa": 2.2, "anions'_mean_tetragonal_shift_along_a_b_c_A": [0.27, 0.02, 0.04], "vacancies'_and_guest_anions'_sites": [{"what": "anion vacancy", "bonded_sites": ["Hf", "Hf", "Hf", "Hf"], "nearest_dopant_A": 4.1}], "effective_polar_frequency_per_cm": 255, "ions'_part_of_the_permittivity_33": {"linear": 26.5, "between fields of ±1 MV/cm": 26.8}}}, "monoclinic (P2₁/c)": {"orientation": "It has its long axis (when stress-free) at about 55° to the film's normal, its twofold axis at about 55° to the film's normal and the normal within its obtuse angle.", "mean_static_permittivity": {"r²SCAN+rVV10": 17.9, "r²SCAN": 18.2, "PBEsol": 18.8, "LDA": 18.0}, "static_permittivity_normal_to_the_film": {"r²SCAN+rVV10": 18.6, "r²SCAN": 18.9, "PBEsol": 19.4, "LDA": 18.6}, "static_permittivity's_principal_values": {"r²SCAN+rVV10": [15.3, 18.9, 19.5], "r²SCAN": [15.3, 19.4, 20.0], "PBEsol": [15.8, 20.1, 20.6], "LDA": [15.3, 19.1, 19.6]}, "mean_optical_permittivity": {"r²SCAN+rVV10": 4.64, "r²SCAN": 4.61, "PBEsol": 5.03, "LDA": 5.06}, "gap_eV": {"r²SCAN+rVV10": 4.15, "r²SCAN": 4.29, "PBEsol": 3.73, "LDA": 3.63, "HSE06": 5.3}, "lattice_constants_A": {"r²SCAN+rVV10": [5.116, 5.305, 4.962], "r²SCAN": [5.138, 5.315, 4.977], "PBEsol": [5.116, 5.307, 4.957], "LDA": [5.065, 5.267, 4.913]}, "what_explains_them_in_r²SCAN+rVV10": {"angles_deg": [90.4, 95.1, 90.7], "volume_per_cation_site_A3": 33.53, "density_g_per_cm3": 10.363, "by_element": {"Er": {"coordination": 6.8, "bond_A": 2.252, "bader_charge_e": 2.2, "mean_born_charge_e": 3.86, "shift_against_O_pm_per_MV_per_cm": 0.43}, "Hf": {"coordination": 6.6, "bond_A": 2.12, "bader_charge_e": 2.71, "mean_born_charge_e": 5.12, "shift_against_O_pm_per_MV_per_cm": 0.53}, "O": {"coordination": 3.4, "bond_A": 2.123, "bader_charge_e": -1.36, "mean_born_charge_e": -2.56}}, "mean_stress_in_the_plane_GPa": -3.1, "vacancies'_and_guest_anions'_sites": [{"what": "anion vacancy", "bonded_sites": ["Hf", "Hf", "Hf"], "nearest_dopant_A": 3.4}], "effective_polar_frequency_per_cm": 338, "ions'_part_of_the_permittivity_33": {"linear": 14.0, "between fields of ±1 MV/cm": 14.0}}}}, "changes": {"from": "HfO2 with Er on 6.25% of the cation sites and compensating vacancies on 1.56% of the O sites, as a (111) film at 0% biaxial strain", "the polar phase's static permittivity normal to the film": {"r²SCAN+rVV10": 1.5, "r²SCAN": 1.7, "PBEsol": 1.6, "LDA": 1.6, "methods_agree_on_the_sign": "yes"}, "the polar phase's e33, in C/m²": {"r²SCAN+rVV10": -0.08, "r²SCAN": -0.33, "PBEsol": -0.09, "LDA": 0.12, "methods_agree_on_the_sign": "no"}, "the polar phase's d33 with its plane clamped, in pm/V": {"r²SCAN+rVV10": 1.66, "r²SCAN": 1.62, "PBEsol": 1.91, "LDA": 2.08, "methods_agree_on_the_sign": "yes"}, "the tetragonal phase's static permittivity normal to the film, with its fourfold axis at about 55° to the film's normal": {"r²SCAN+rVV10": -5.1, "r²SCAN": -6.0, "PBEsol": -6.0, "LDA": -5.5, "methods_agree_on_the_sign": "yes", "note": "In at least one method the other case's tetragonal cell is far from its pure phase."}}, "r²SCAN+rVV10_structure_of_the_polar_phase": {"cell_A": [[10.57, -0.114, -0.135], [-0.127, 10.151, -0.135], [-0.127, -0.114, 10.209]], "fractional_positions": {"Er": "0.9864 0.9927 0.9980; 0.7678 0.4865 0.7430", "Hf": "0.9846 0.9899 0.5020; 0.0176 0.7538 0.7469; 0.0186 0.7572 0.2476; 0.9837 0.4899 0.0000; 0.9843 0.4900 0.4974; 0.0160 0.2587 0.7503; 0.0157 0.2596 0.2481; 0.7669 0.9911 0.7453; 0.7688 0.9972 0.2555; 0.7387 0.7686 0.0181; 0.7361 0.7587 0.4998; 0.7665 0.4939 0.2506; 0.7352 0.2569 0.0018; 0.7345 0.2549 0.4980; 0.4830 0.9893 0.9979; 0.4822 0.9926 0.4973; 0.4941 0.7611 0.7383; 0.5135 0.7575 0.2481; 0.4862 0.4886 0.0043; 0.4878 0.4873 0.5051; 0.5155 0.2545 0.7489; 0.5158 0.2577 0.2477; 0.2606 0.9958 0.7512; 0.2666 0.9955 0.2488; 0.2349 0.7564 0.0007; 0.2329 0.7591 0.4986; 0.2699 0.4910 0.7532; 0.2690 0.4940 0.2536; 0.2332 0.2611 0.0047; 0.2335 0.2580 0.5012", "O": "0.8488 0.8489 0.8718; 0.8855 0.8552 0.6263; 0.8632 0.8592 0.3786; 0.8800 0.8542 0.1343; 0.9338 0.5975 0.8284; 0.8267 0.5951 0.5592; 0.9359 0.5915 0.3175; 0.8138 0.5915 0.0645; 0.8708 0.3462 0.8777; 0.8875 0.3539 0.6216; 0.8612 0.3586 0.3739; 0.8854 0.3631 0.1276; 0.9307 0.0897 0.8066; 0.8140 0.0859 0.5659; 0.9349 0.0952 0.3270; 0.8140 0.0989 0.0836; 0.6067 0.8573 0.8780; 0.6282 0.8893 0.6259; 0.6115 0.8910 0.3774; 0.6342 0.9004 0.1282; 0.5885 0.6435 0.6030; 0.6826 0.6600 0.3228; 0.5742 0.6573 0.0759; 0.6128 0.3903 0.8767; 0.6296 0.3803 0.6179; 0.6143 0.3953 0.3735; 0.6353 0.3924 0.1254; 0.6787 0.1483 0.8278; 0.5702 0.1522 0.5759; 0.6791 0.1585 0.3229; 0.5651 0.1594 0.0719; 0.3572 0.8591 0.8711; 0.3791 0.8639 0.6201; 0.3606 0.8588 0.3711; 0.3888 0.8586 0.1219; 0.4458 0.5941 0.8318; 0.3319 0.6038 0.5853; 0.4356 0.5975 0.3348; 0.3237 0.5951 0.0794; 0.3643 0.3580 0.8773; 0.3860 0.3594 0.6281; 0.3642 0.3603 0.3791; 0.3848 0.3588 0.1291; 0.4330 0.0886 0.8226; 0.3178 0.0960 0.5747; 0.4334 0.0949 0.3251; 0.3189 0.0914 0.0715; 0.1167 0.8849 0.8693; 0.1339 0.8946 0.6217; 0.1131 0.8933 0.3759; 0.1412 0.8876 0.1281; 0.1866 0.6534 0.8230; 0.0750 0.6563 0.5727; 0.1831 0.6568 0.3244; 0.0691 0.6595 0.0718; 0.1172 0.3946 0.8777; 0.1380 0.3957 0.6268; 0.1150 0.3931 0.3765; 0.1366 0.4020 0.1273; 0.1796 0.1575 0.8274; 0.0694 0.1599 0.5728; 0.1836 0.1590 0.3228; 0.0732 0.1708 0.0782"}}, "notes_on_the_results": {"doubts": ["In every method the tetragonal cell has distorted with the cell's own period, and only 23 to 30% of the Hf and Zr that could have eight bonds keep them. That can halve its permittivity."]}, "run_times": ["one phase's search with PET-MAD, and its r²SCAN+rVV10 relaxations in our DFT code, 6 runs (95 atoms): 792 to 3,794 s each on 4 vCPUs (AMD EPYC).", "one phase's r²SCAN+rVV10 relaxations in our DFT code as a clamped film, with starts and steps from PET-MAD, 3 runs (95 atoms): 204 to 685 s each on 4 vCPUs (AMD EPYC).", "r²SCAN+rVV10 relaxations and responses to fields and strains, for 3 phases, in our DFT code (95 atoms): 9,875 s on 16 vCPUs (Intel Xeon).", "the phases relaxed again in r²SCAN, in our DFT code, with steps from PET-MAD (95 atoms): 272 s on 8 vCPUs (Intel Xeon).", "r²SCAN relaxations and responses to fields and strains, for 3 phases, in our DFT code (95 atoms): 2,454 s on 16 vCPUs (Intel Xeon).", "the phases relaxed again in PBEsol, in our DFT code, with steps from PET-MAD (95 atoms): 140 s on 8 vCPUs (AMD EPYC).", "PBEsol relaxations and responses to fields and strains, for 3 phases, in our DFT code (95 atoms): 3,698 s on 16 vCPUs (Intel Xeon Platinum 8375C).", "the phases relaxed again in LDA, in our DFT code, with steps from PET-MAD (95 atoms): 175 s on 8 vCPUs (AMD EPYC).", "LDA relaxations and responses to fields and strains, for 3 phases, in our DFT code (95 atoms): 2,550 s on 16 vCPUs (Intel Xeon).", "HSE06 single points in our DFT code, with a search for lower electronic states (95 atoms): 32 s on one H100."]}